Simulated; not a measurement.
{"formula": "HfPtGe", "space_group": "F-43m", "property": "Bader charges", "method": {"name": "r²SCAN, with Bader's analysis of the density", "program": "our DFT code", "known_error": "In our tests on over 100 crystals, our DFT code's and VASP's mean charges of an element differed by 0.01 e in the median, and by about 0.3 e at most, in perchlorates, where our DFT code's match a calculation with all the electrons."}, "notes": ["A Bader charge is not an oxidation state: in a salt it's usually smaller, and in an alloy it also counts how the atoms share the space.", "Our own script averages the atoms' charges, and gives any maximum of the density on a bond between two like atoms of a non-metal or metalloid to those atoms.", "The values leave out spin–orbit coupling.", "The remaining notes are on the crystal's structure and ground state.", "In an intermetallic compound, boride, carbide or silicide of a transition metal, the gap in r²SCAN can be too wide as well as too narrow.", "With spin–orbit coupling a gap in r²SCAN is usually too narrow, so it needn't be nearer the real one than the gap without."], "values": {"mean_charges_e": {"Hf": 1.87, "Pt": -1.74, "Ge": -0.13}, "mean_basin_volumes_Å3": {"Hf": 13.9, "Pt": 24.7, "Ge": 19.2}}, "structure": {"cell": {"a": 6.137}, "sites": [["Hf", "4a", 0, 0, 0], ["Pt", "4c", 0.25, 0.25, 0.25], ["Ge", "4b", 0.5, 0.5, 0.5]], "relaxed_in": "r²SCAN", "starting_structure": "a calculated one from the Alexandria database"}, "ground_state": {"method": "r²SCAN", "program": "our DFT code", "energy_above_hull_meV_per_atom": 0, "magnetic_order": "none"}, "run_times": {"this_property": ["Our DFT code, r²SCAN single point with Bader charges (3 atoms, 9×9×9 k-mesh): 7 s on 4 vCPUs (AMD EPYC)."]}}